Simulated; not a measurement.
{"formula": "LaNi3In6", "space_group": "Pmmn", "property": "surface energy and work function", "of": {"face": "(0 1 0)", "termination": "half a plane of In, with half a plane of In at 0.73 Å, Ni at 0.91 Å, LaNiIn2 at 2.23 Å, Ni at 3.55 Å, 2 In at 3.76 Å, 2 In at 4.48 Å and Ni at 4.69 Å beneath it as cut"}, "method": {"name": "r²SCAN on a slab", "program": "dft", "known_error": "In our r²SCAN tests, work functions were 0.2 eV too low on average and up to 0.7 (37 faces of 16 crystals), and five elements' mean surface energies within 21% of measurement; compounds' are untested."}, "notes": ["The slab has no spin, so any moment that Ni would take up at the face is left out.", "The surface stress is rough: in our test on one face of a metal, it went from 0.8 to 1.9 N/m with the mesh and the thickness.", "The cut isn't flat, but goes round some atoms.", "The cut breaks 18.8 La–In (3.33 to 3.88 Å), 15.0 In–In (3.07 to 3.24 Å), 11.3 Ni–In (2.56 to 2.74 Å) and 3.8 Ni–Ni (2.94 Å) bonds per nm², for the two new faces together.", "The slab is bare and stoichiometric. A learned potential (PET-OMat) chose its cut and starting positions, from which r²SCAN relaxed it. A reconstruction may have been missed, and no other thickness was tried."], "values": {"surface_energy_J_per_m2": 1.19, "work_function_eV": 3.96, "tensile_surface_stress_averaged_over_directions_N_per_m": 1.0, "outer_atoms_move_out_from_slab_middle_A": {"In": -0.19}}, "structure": {"origin_choice": 2, "cell": {"a": 4.383, "b": 7.573, "c": 12.131}, "sites": [["La", "2a", 0.25, 0.25, 0.1784], ["Ni", "2b", 0.25, 0.75, 0.0362], ["Ni", "4e", 0.25, 0.5758, 0.4341], ["In", "2a", 0.25, 0.25, 0.489], ["In", "2b", 0.25, 0.75, 0.25], ["In", "4e", 0.25, 0.0521, 0.9173], ["In", "4e", 0.25, 0.5439, 0.6592]], "relaxed_in": "r²SCAN", "starting_structure": "a calculated one from the Materials Project", "slab": {"atoms": 40, "thickness_A": 15.1, "surface_cell": {"a": 4.38, "b": 12.13, "gamma": 90.0}}}, "ground_state": {"method": "r²SCAN", "program": "dft", "energy_above_hull_meV_per_atom": 13, "magnetic_order": "none"}, "notes_on_the_results": {"notes": ["Another cut of this face gives 1.28 J/m²."]}, "run_times": {"this_property": ["The learned potential PET-OMat, first guess at the structure, which DFT may not use (20 atoms): 10 s on 4 vCPUs (Intel Xeon).", "The learned potential PET-OMat, screening and relaxations of candidate slabs, 3 runs (at most 112 atoms): from 97 s (1 face) to 3.1 min (13 faces) on 16 vCPUs (AMD EPYC), summing to 7.6 min.", "r²SCAN relaxation in a fixed cell, 5 runs (cell with vacuum): from 29 s (20 atoms, 45 k-points, 4 steps) to 88 s (40 atoms, 27 k-points, 6 steps) on 16 vCPUs (AMD EPYC), summing to 4.8 min.", "r²SCAN single point, 9 runs: from 36 s (20 atoms, 104 k-points, cell with vacuum) to 92 s (40 atoms, 312 k-points) on 16 vCPUs, summing to 9.4 min.", "Together these used 5.8 vCPU-hours.", "These runs were for 5 cuts of its faces together."]}}